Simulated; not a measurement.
{"material": "amorphous SiO₂/largely crystalline HfO₂ with an oxide layer of 50% Sn and 50% Zr", "family": "dipole layers between amorphous silica and largely crystalline hafnia", "design": {"dopant": "Zr", "codopant": "Sn", "share": 50}, "added_cations_1e14_per_cm2": {"Sn": 3.63, "Zr": 3.63}, "method": "Learned potentials made this structure. NEP89 quenched the two films, and PET-MAD relaxed them, and then, with every mass set to 25 u, melted the middle of the stack at 5000 K, held it at 3200 K for 4.5 ps, cooled it to 1400 K in 9 ps and then to 100 K, and relaxed it. r²SCAN at 500 eV (PAW, Γ point, dipole correction) then relaxed it for up to 12 steps, towards 0.12 eV/Å. Atoms tagged 0 stayed where the potentials put them, and those tagged 2 moved as one body. The undoped stacks' and crystalline oxides' values were calculated beforehand in the DFT code, with the same PAW files. A threshold shift is the vacuum step of a blank, which is the same stack with a layer of HfO₂, less this stack's.", "check_against_measurements": "This method missed its check: for six elements, differences between mean shifts were 0.32 V off, where 0.25 was allowed and predicting no change gives 0.44. That supports a large change's direction, and not its size. The other quantities are unchecked. No measured shift was compared for Sn. No measured shift was compared for Zr.", "limits": "There is no silicon channel, gate metal or fixed charge, and the layer was put at the interface by hand. The potentials have no explicit long-range electrostatics. PET-MAD's energies favour large dipoles more than r²SCAN's do, so it probably exaggerates differences between layers. The slab's free faces can set its gap. The melt's height is fixed by an assumed volume for each oxide, which the added thickness mostly repeats.", "note": "This is one small glass. Its step scatters from glass to glass by 0.6 to 1.2 V, depending on the layer, so only the mean of many is a prediction. A state's shares are as the DFT code divides it among the atoms, and another division would give other shares.", "zero_of_the_shifts": "The blank only adds HfO₂ to HfO₂, which should shift nothing, yet its vacuum step lies 0.26 ± 0.05 V from that of the stack with no layer, for an unknown cause. So the zero of these shifts is unsure by about that much, and those from the blank were mostly more negative than the measured ones. This layer's mean shift is negative from the blank and positive from the stack with no layer, so the calculation doesn't show which way it moves a threshold.", "threshold_shift_of_all_cells_V": {"mean": -0.092, "standard_error": 0.066, "cells": 121, "mean_from_the_stack_with_no_layer": 0.193}, "r2SCAN": {"vacuum_step_hafnia_less_silica_eV": -1.483, "slab_gap_eV": 2.924, "highest_filled_state_shares": {"O": 0.95, "Si": 0.0, "Hf": 0.05, "Zr": 0.0, "Sn": 0.0}, "lowest_empty_state_shares": {"O": 0.53, "Si": 0.07, "Hf": 0.02, "Zr": 0.0, "Sn": 0.37}, "threshold_shift_V": 0.193, "largest_force_left_eV_per_angstrom": 0.61, "dopants": {"Sn": {"effective_coordination_number": 5.0, "oxygen_bond_angstrom": 2.037, "share_of_its_oxygens_on_Si": 0.47, "share_of_its_oxygens_on_Hf": 0.58}, "Zr": {"effective_coordination_number": 5.31, "oxygen_bond_angstrom": 2.075, "share_of_its_oxygens_on_Si": 0.42, "share_of_its_oxygens_on_Hf": 0.53}}, "Si_O_Si_bridges": 38, "oxygens_on_one_Si": 20, "O_O_bonds": 0}, "structure_from_the_learned_potentials": {"cell_angstrom": [10.5, 10.5, 29.0], "elements": "O Si O Si O O O Si Si Si Si O O O O O O O Si O O O O O O O O Si Si O O O Si Si Si Si O O O O O Si O Si Si O O Si O O O Si Si Si O O Si O O O O O O O O O O Si Si O O Si O O O Hf Hf O O O O Hf Hf O O Hf O O O Hf Hf O Hf O O O O O O Hf Hf Hf O Hf Hf O O O O O O O O O Hf Hf Hf O O O O Hf Hf O O O Hf O O Hf O Hf Hf O Hf O O O O Hf O O O O O Zr Sn O O O O O O Sn O O Zr O O Sn O O O O Sn Zr Zr O", "tags": "000111001000100001110011001000101100001100001110000111111100111110111110122111221122221221111121112222111211111111122221222222111121212122122222111111111111111111111111", "positions_angstrom": [[5.39, 8.342, 5.646], [2.246, 3.444, 5.73], [2.34, 6.485, 7.714], [3.51, 9.132, 10.54], [6.554, 5.466, 10.863], [4.926, 1.633, 14.699], [1.194, 2.421, 5.012], [0.856, 8.887, 6.228], [7.446, 4.445, 9.89], [4.861, 2.137, 6.344], [2.404, 6.354, 6.085], [0.125, 1.775, 7.337], [9.548, 9.723, 10.223], [1.341, 10.381, 5.791], [5.27, 7.155, 7.962], [6.27, 3.005, 6.356], [5.158, 4.375, 8.205], [1.192, 5.046, 11.104], [2.802, 1.542, 10.556], [3.965, 6.094, 17.753], [3.773, 2.955, 5.437], [7.704, 4.504, 8.24], [10.205, 0.996, 12.202], [9.942, 5.36, 15.678], [3.962, 6.274, 5.716], [1.108, 8.76, 7.826], [2.523, 8.027, 9.915], [6.443, 4.4, 7.209], [5.823, 9.786, 6.26], [7.312, 9.922, 5.671], [7.095, 0.11, 10.03], [1.628, 7.661, 5.49], [1.33, 5.036, 12.731], [5.726, 8.035, 14.181], [0.986, 2.712, 8.317], [5.941, 8.342, 8.817], [6.418, 5.698, 6.217], [5.719, 9.681, 7.888], [3.307, 0.107, 9.937], [1.839, 9.526, 14.18], [4.353, 1.982, 7.896], [0.433, 1.247, 5.834], [5.031, 0.62, 5.786], [8.786, 10.09, 6.224], [0.326, 9.093, 14.031], [5.097, 8.646, 10.182], [3.682, 9.252, 12.107], [1.553, 7.498, 8.728], [9.752, 8.802, 5.96], [9.444, 0.815, 5.372], [1.853, 4.984, 5.395], [9.595, 6.203, 14.362], [0.0, 5.134, 9.989], [5.941, 2.111, 13.498], [0.027, 8.907, 12.456], [2.435, 1.45, 14.901], [9.577, 10.067, 11.815], [3.938, 2.706, 10.304], [0.121, 3.906, 8.964], [8.699, 10.322, 7.839], [7.53, 8.248, 9.135], [6.489, 3.052, 9.878], [2.524, 1.348, 12.166], [0.288, 6.612, 9.31], [1.548, 1.915, 9.608], [2.088, 3.343, 7.329], [0.139, 6.038, 13.17], [8.251, 9.76, 9.269], [4.993, 2.982, 9.106], [8.947, 4.836, 10.501], [5.45, 0.87, 12.464], [5.295, 6.881, 6.36], [10.322, 2.564, 15.43], [7.778, 0.529, 23.984], [7.45, 9.279, 22.17], [4.774, 5.737, 19.653], [7.102, 0.53, 18.667], [6.623, 5.801, 18.466], [10.219, 0.534, 23.933], [4.922, 9.285, 21.974], [8.682, 7.869, 17.301], [3.459, 5.682, 15.387], [1.088, 4.029, 22.459], [2.528, 4.028, 23.986], [4.969, 7.533, 23.932], [8.924, 5.779, 23.559], [0.791, 4.033, 20.412], [7.778, 4.029, 23.988], [2.201, 2.279, 22.171], [10.223, 2.43, 19.812], [8.468, 1.947, 15.583], [9.408, 4.329, 18.705], [0.348, 4.126, 16.901], [5.972, 0.534, 20.33], [2.528, 0.528, 23.985], [5.743, 3.639, 13.0], [8.379, 9.688, 19.412], [0.617, 0.552, 20.25], [7.45, 2.28, 22.172], [3.673, 5.778, 23.56], [3.674, 9.277, 23.559], [6.338, 4.03, 22.46], [1.008, 5.83, 18.106], [10.452, 5.804, 19.815], [7.38, 7.691, 18.802], [2.2, 9.279, 22.171], [3.689, 4.069, 19.766], [6.065, 7.59, 20.371], [0.678, 9.432, 18.127], [0.709, 2.213, 18.093], [0.997, 7.573, 20.274], [6.2, 3.955, 20.292], [6.037, 9.254, 18.342], [2.45, 7.239, 16.035], [4.556, 2.317, 19.82], [1.087, 0.529, 22.46], [8.924, 2.279, 23.561], [10.219, 4.034, 23.929], [10.173, 2.286, 21.975], [5.945, 2.26, 18.256], [7.779, 7.529, 23.985], [1.088, 7.529, 22.457], [8.924, 9.279, 23.56], [2.528, 7.527, 23.983], [10.172, 9.288, 21.973], [10.172, 5.788, 21.974], [4.572, 9.234, 19.84], [9.946, 7.834, 14.76], [2.172, 4.127, 16.108], [2.467, 7.4, 18.001], [2.2, 5.777, 22.171], [8.568, 9.08, 15.865], [6.338, 7.529, 22.459], [3.412, 0.544, 20.118], [6.337, 0.528, 22.459], [3.607, 7.419, 19.869], [7.451, 5.778, 22.173], [10.219, 7.534, 23.93], [8.348, 2.054, 19.303], [3.673, 2.278, 23.561], [4.923, 2.285, 21.977], [4.968, 4.033, 23.932], [4.969, 0.53, 23.931], [4.922, 5.788, 21.975], [3.264, 9.326, 18.196], [0.811, 1.742, 13.692], [10.181, 9.088, 19.854], [7.011, 8.31, 15.092], [8.095, 5.915, 13.832], [7.486, 1.926, 13.91], [3.403, 1.798, 17.921], [5.242, 6.441, 14.263], [2.685, 5.418, 13.514], [6.451, 5.488, 12.842], [4.67, 9.156, 14.569], [9.948, 10.308, 14.775], [3.549, 0.06, 13.697], [8.989, 7.211, 19.897], [6.17, 7.988, 12.597], [2.022, 0.438, 18.565], [7.842, 3.411, 16.611], [4.736, 4.178, 15.834], [0.897, 3.541, 13.136], [7.941, 0.353, 16.701], [6.378, 9.777, 11.678], [7.335, 3.853, 18.515], [3.672, 2.608, 16.104], [8.135, 9.895, 12.532]]}, "structure_after_r2SCAN": {"cell_angstrom": [10.5, 10.5, 29.0], "elements": "O Si O Si O O O Si Si Si Si O O O O O O O Si O O O O O O O O Si Si O O O Si Si Si Si O O O O O Si O Si Si O O Si O O O Si Si Si O O Si O O O O O O O O O O Si Si O O Si O O O Hf Hf O O O O Hf Hf O O Hf O O O Hf Hf O Hf O O O O O O Hf Hf Hf O Hf Hf O O O O O O O O O Hf Hf Hf O O O O Hf Hf O O O Hf O O Hf O Hf Hf O Hf O O O O Hf O O O O O Zr Sn O O O O O O Sn O O Zr O O Sn O O O O Sn Zr Zr O", "tags": "000111001000100001110011001000101100001100001110000111111100111110111110122111221122221221111121112222111211111111122221222222111121212122122222111111111111111111111111", "positions_angstrom": [[5.39, 8.342, 5.646], [2.246, 3.444, 5.73], [2.34, 6.485, 7.714], [3.503, 9.056, 10.542], [6.501, 5.335, 10.874], [4.908, 1.355, 14.654], [1.194, 2.421, 5.012], [0.856, 8.887, 6.228], [7.455, 4.401, 9.88], [4.861, 2.137, 6.344], [2.404, 6.354, 6.085], [0.125, 1.775, 7.337], [9.623, 9.557, 10.191], [1.341, 10.381, 5.791], [5.27, 7.155, 7.962], [6.27, 3.005, 6.356], [5.158, 4.375, 8.205], [1.263, 5.17, 10.952], [2.844, 1.469, 10.49], [3.388, 5.747, 17.458], [3.773, 2.955, 5.437], [7.704, 4.504, 8.24], [10.115, 0.805, 12.203], [9.773, 4.954, 15.399], [3.962, 6.274, 5.716], [1.108, 8.76, 7.826], [2.542, 7.963, 9.891], [6.443, 4.4, 7.209], [5.823, 9.786, 6.26], [7.312, 9.922, 5.671], [7.187, 0.05, 10.091], [1.628, 7.661, 5.49], [1.366, 5.015, 12.569], [5.719, 7.84, 14.241], [0.986, 2.712, 8.317], [5.941, 8.342, 8.817], [6.418, 5.698, 6.217], [5.719, 9.681, 7.888], [3.369, 0.029, 9.916], [1.763, 9.24, 14.391], [4.353, 1.982, 7.896], [0.433, 1.247, 5.834], [5.031, 0.62, 5.786], [8.786, 10.09, 6.224], [0.248, 8.862, 14.109], [5.114, 8.616, 10.212], [3.446, 9.038, 12.117], [1.553, 7.498, 8.728], [9.752, 8.802, 5.96], [9.444, 0.815, 5.372], [1.853, 4.984, 5.395], [9.54, 5.976, 14.198], [-0.014, 5.178, 9.929], [5.853, 1.84, 13.407], [0.118, 8.762, 12.5], [2.393, 1.241, 14.72], [9.619, 9.832, 11.799], [3.969, 2.654, 10.297], [0.121, 3.906, 8.964], [8.699, 10.322, 7.839], [7.528, 8.22, 9.114], [6.523, 2.984, 9.825], [2.506, 1.222, 12.064], [0.225, 6.649, 9.225], [1.583, 1.877, 9.566], [2.088, 3.343, 7.329], [0.179, 5.987, 13.077], [8.304, 9.703, 9.267], [5.011, 2.965, 9.094], [8.945, 4.848, 10.47], [5.309, 0.62, 12.377], [5.295, 6.881, 6.36], [10.2, 2.266, 15.046], [7.028, 0.11, 23.538], [6.699, 8.86, 21.725], [4.153, 5.284, 19.322], [6.341, 0.108, 18.108], [5.964, 5.409, 18.072], [9.468, 0.114, 23.488], [4.171, 8.866, 21.529], [8.38, 7.098, 17.294], [3.305, 5.432, 15.372], [0.337, 3.609, 22.014], [1.777, 3.608, 23.54], [4.218, 7.114, 23.487], [8.173, 5.36, 23.114], [-0.031, 3.654, 19.984], [7.027, 3.609, 23.543], [1.45, 1.859, 21.726], [9.306, 2.108, 19.399], [8.449, 1.328, 15.239], [8.462, 3.962, 18.509], [0.216, 3.675, 16.533], [5.233, 0.145, 19.841], [1.778, 0.108, 23.54], [5.686, 3.404, 13.017], [7.598, 9.27, 18.91], [-0.188, 0.139, 19.795], [6.7, 1.861, 21.727], [2.922, 5.359, 23.115], [2.923, 8.858, 23.114], [5.587, 3.611, 22.015], [0.428, 5.282, 17.864], [9.546, 5.415, 19.38], [6.684, 7.274, 18.435], [1.45, 8.86, 21.726], [2.957, 3.667, 19.36], [5.346, 7.163, 19.949], [-0.296, 9.198, 17.616], [-0.107, 1.848, 17.723], [0.24, 7.203, 19.721], [5.45, 3.496, 19.782], [5.264, 8.807, 17.912], [1.912, 6.774, 15.796], [3.806, 1.899, 19.423], [0.336, 0.11, 22.015], [8.173, 1.86, 23.116], [9.468, 3.615, 23.484], [9.422, 1.867, 21.53], [5.081, 1.792, 17.631], [7.028, 7.109, 23.54], [0.337, 7.11, 22.012], [8.173, 8.859, 23.114], [1.777, 7.108, 23.538], [9.421, 8.869, 21.528], [9.421, 5.368, 21.529], [3.821, 8.847, 19.432], [9.858, 7.559, 14.766], [2.045, 3.776, 15.828], [1.759, 6.908, 17.775], [1.45, 5.358, 21.726], [8.639, 8.647, 16.128], [5.587, 7.11, 22.014], [2.646, 0.145, 19.752], [5.586, 0.109, 22.014], [2.906, 7.002, 19.536], [6.7, 5.359, 21.728], [9.468, 7.115, 23.485], [7.458, 1.651, 18.835], [2.922, 1.859, 23.116], [4.172, 1.865, 21.532], [4.217, 3.614, 23.487], [4.218, 0.111, 23.486], [4.171, 5.368, 21.53], [2.328, 8.912, 17.915], [0.889, 1.743, 13.406], [9.374, 8.673, 19.456], [7.002, 8.037, 15.167], [8.071, 5.762, 13.57], [7.416, 1.503, 13.615], [2.569, 1.467, 17.615], [5.204, 6.226, 14.269], [2.735, 5.24, 13.374], [6.335, 5.27, 12.838], [4.594, 8.896, 14.684], [9.774, 9.987, 14.85], [3.448, -0.287, 13.732], [8.15, 6.904, 19.799], [6.05, 7.912, 12.64], [1.213, 0.106, 18.197], [7.597, 2.759, 16.22], [4.672, 3.932, 15.997], [0.841, 3.516, 12.802], [7.587, -0.084, 16.432], [6.453, 9.632, 11.692], [6.538, 3.445, 17.807], [3.636, 2.272, 16.047], [8.203, 9.501, 12.496]]}, "run_times": ["melt and quench of 2 cells with the learned potential PET-MAD, 64 runs (168 atoms): 2,034 to 7,077 s each on 4 vCPUs (AMD EPYC, Intel Xeon).", "r²SCAN relaxation, 127 runs (168 atoms): 129 to 1,223 s each on 16 vCPUs (AMD EPYC, Intel Xeon).", "HSE06 single point, 4 runs (168 atoms): 592 to 696 s each on 16 vCPUs (AMD EPYC, Intel Xeon)."]}